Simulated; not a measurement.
{"formula": "LaMg2Cu", "space_group": "Cmcm", "property": "orbital make-up of the electronic states", "method": {"name": "r²SCAN, with Löwdin's projections of the states", "program": "our DFT code", "known_error": "In our tests on 61 crystals, our DFT code and VASP agreed within 0.05 eV on a centre and 1 point on a share nine times in ten, but another choice of orbitals often changes a share by 10 to 60% of itself, and typically moves a centre by 0.1 eV, or by 0.3 for an early metal's d and 0.7 for a metal's p."}, "notes": ["Our DFT code projects the states on free atoms' orbitals, made orthogonal by Löwdin's method, and our own script averages over energy, so counts and shares are approximate.", "A shell's centre is the mean energy of the middle 80% of its filled states, over all its element's atoms, and its marks are the means around their 10% and 90% points. Its count includes its share of the bonds, so a formally empty shell has one too.", "Energies are from the Fermi level, and states are counted down to −12 eV, or −17 for La 5d. A shell may have gaps between its marks, so its centre is a mean and needn't be a level. Weight in a distant band can pull a mark far out, and the centre too.", "Densities of states are of both spins, and are converged to about 5%, except beside narrow peaks and in dips. Those at the Fermi level are averaged over about 0.1 eV, so beside a steep edge they take in its tail.", "The rest of the states lies in shells that aren't named, such as most elements' outer s, or in no orbital, as between the atoms. Most metals' empty p shells aren't projected on, so their neighbours' counts and shares take in part of that weight.", "The d shell of La is wide enough to take in part of the neighbours' states, so its weight in the filled states and at the Fermi level can be too high.", "The f shell of La is empty in the free atom, so its count is mixed in from other states, and its weight in the filled states and at the Fermi level depends much on the projection."], "values": {"filled_shells": {"La 5d": {"electrons_per_atom": 2.9, "centre_eV": -1.67, "lower_mark_eV": -3.9, "upper_mark_eV": -0.3}, "La 4f": {"electrons_per_atom": 0.1, "centre_eV": -1.28, "lower_mark_eV": -3.4, "upper_mark_eV": -0.2}, "Cu 3d": {"electrons_per_atom": 9.8, "centre_eV": -3.29, "lower_mark_eV": -3.6, "upper_mark_eV": -2.9}}, "states_at_the_fermi_level_per_eV_per_atom": 0.53, "mean_states_per_eV_per_atom_in_ranges_from_the_fermi_level": {"−1.5 to 0 eV": 0.54, "−0.3 to 0 eV": 0.48, "0 to 0.3 eV": 0.61, "0 to 1.5 eV": 0.84}, "shares_at_the_fermi_level_percent": {"La 5d": 56, "La 4f": 5, "Cu 3d": 2, "the rest": 37}, "states_at_the_fermi_level_per_eV_per_atom_of_its_element": {"La 5d": 1.18, "La 4f": 0.095, "Cu 3d": 0.046}}, "structure": {"cell": {"a": 4.526, "b": 10.195, "c": 8.119}, "sites": [["La", "4c", 0, 0.0523, 0.25], ["Mg", "8f", 0, 0.3454, 0.0552], ["Cu", "4c", 0, 0.7666, 0.25]], "relaxed_in": "r²SCAN", "starting_structure": "a calculated one from the Open Quantum Materials Database"}, "ground_state": {"method": "r²SCAN", "program": "our DFT code", "energy_above_hull_meV_per_atom": 0, "magnetic_order": "none"}, "notes_on_the_results": {"notes": ["Within 1.5 eV of the Fermi level the density of states, per eV and atom and averaged over about 0.1 eV, is highest (1.43) at +1.40 eV. Within 1.5 eV of the Fermi level it is lowest (0.33) at +0.75 eV."]}, "run_times": {"this_property": ["Our DFT code, r²SCAN single point with density of states (8 atoms, 405 k-points, 2,048-point k-mesh for the density of states): 27 s on 16 vCPUs (AMD EPYC)."]}}